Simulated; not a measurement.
{"film": "amorphous InGaZnO₄ (cooled at 3 K/ps)", "defect": "one H in an oxygen vacancy", "method": "Plane-wave PAW DFT in VASP 6.6.1, with the potentials In_d, Ga_d_GW, Zn, O and H, at 450 eV, in a periodic amorphous cell of about 72 metal atoms, made self-consistent at the one k-point (¼, ¼, ¼). Each run begins with a rough one in PBEsol, which in a charged cell gives a BRMIX warning, as it starts from neutral atoms. Every run is a single point at a structure that r²SCAN relaxed in our DFT code, in a cell that a learned potential had quenched. A defect's structure is a minimum from a search about one site. It needn't be the lowest there, nor its charge the stable one. The cell has one defect for about 100 O, and a uniform background cancels any charge. Its O are matched to the perfect film's by the least movement, which also names any vacant site, and a distance from the defect is from the nearest of that site and its H. r²SCAN and LAK are meta-GGAs, and HSE06 is a screened hybrid. A shift is a core electron's binding energy, as XPS sees it, less its element's mean in the perfect cell. An initial-state shift has no hole, and is that of the depth of r²SCAN's 1s level, for the metals too. A shift with the hole comes from the cost in total energy of taking an electron from one atom's O 1s, In 3d, Ga 2p or Zn 2p shell and out of the cell, while the valence electrons relax, without spin, and the atoms and the other core electrons are held. That cost less the 1s level's depth is set against its mean over eight O, or two atoms of that metal, drawn at random from the perfect cell, and the difference is added to the initial-state shift. A defect's cell is aligned with the perfect one on the levels of the half of the atoms that lie furthest from the defect. The atoms described are any hydroxyl's O, the nearest metal to any H on metal and, where electrons are trapped, the nearby metal or pair of metals whose spheres gain most s electrons in r²SCAN. Beside an H, those must also match the metals that hold the electrons in our DFT code. If that leaves no O or no metal, the most changed one is added, which is that within 4 Å whose 1s level the defect moves most, up or down. In, Ga and Zn count as bonded to O within 2.65, 2.35 and 2.5 Å, and to H within 2.45, 2.2 and 2.25, and H to O within 1.3.", "film's_making": "The film is modelled by 8 cubic, periodic and stoichiometric cells of 168 atoms, with no surface and no hydrogen of their own. A learned potential cooled each from a melt, at 3 K/ps from 1,900 to 700 K, at no pressure. r²SCAN relaxed the cells to zero pressure, though a cube keeps a shear stress of about 1 GPa, and aged them: it put a vacancy (neutral, and +2) or a proton at each O, or a hydride beside each metal atom, relaxed, undid that and relaxed again, and kept any form that was over 0.04 eV lower with no O–O or metal–metal bond. A wider search can still find lower ones. A sputtered or ALD film isn't made so, and its structure may differ.", "known_errors": "An initial-state shift can have the wrong sign beside a defect: in our first 450 or so defects, r²SCAN's hole added 0.4 to 1.0 eV at a hydroxyl, and took 0.3 to 1.0 eV from a metal with trapped electrons, 0.2 ± 0.1 from a hydride's metal and 0.1 ± 0.2 from an O beside a vacancy. Beside a charged defect that was alone, with no free carriers, the shifts would be roughly 0.2 eV higher for each positive charge and lower for each negative one, which can be 100% of them, and that isn't added. The few drawn atoms leave the zero of the shifts with a hole unsure by about 0.04 eV, or 8% of a shift of 0.5 eV. In five defects' cells, a cutoff of 600 eV or four k-points moved r²SCAN's shifts by at most 0.01 eV, or 2% of their mean size. Between gases, such shifts were within about 5% of those of PySCF with all electrons, though each metal had only two or three gases. No larger cell was tried, and no second code has repeated a film.", "lab_check": "Against hydroxyls' measured O 1s shifts in eight crystalline hydroxides and oxyhydroxides, r²SCAN's were 14% (0.16 eV) off on average, mostly too small, which passes our bar of 25%. LAK's and HSE06's were 12% off. In amorphous InGaZnO₄, ZnGa₂O₄ and ZnAl₂O₄, seven separations of O 1s from a metal's line, less the same in that metal's own oxide, were 92% (0.23 eV) off in r²SCAN, which misses that bar, though the sources themselves scatter by 0.1 to 0.3 eV. The shifts of metal–metal bonds in GaSe and InSe had the right sign and were 33% too small, but are too few for a test. No shift at a vacancy or a hydride was checked.", "series": "XPS shifts: single H atoms in oxygen vacancies in amorphous InGaZnO₄ (cooled at 3 K/ps)", "cell": {"name": "cell 4, site 88, from a later search", "atoms_with_no_defect": "In24 Ga24 Zn24 O96", "side_Å": 12.76, "film's_density_g/cm³": 5.88}, "charge": "−1", "hydrogen_is": "H on metal", "metals_about_the_vacant_site_in_the_perfect_film": "In2Ga", "atoms_within_4_Å_of_the_defect_or_described_below,_by_their_numbers_in_this_cell,_xyz_in_Å": "the vacant site: 1.72 0.05 -1.49; H 167: 0.00 0.00 0.00; Ga 47: 1.28 0.91 -0.52; Zn 62: -0.63 -1.31 0.77; In 2: 1.78 0.23 -3.25; In 20: 2.87 -1.72 -1.02; O 135: -1.48 0.57 -2.04; O 84: 0.32 2.40 -0.94; O 137: -0.76 -0.26 2.51; O 129: 1.99 1.31 1.19; O 99: -0.62 -2.19 -1.44; O 133: 1.87 -1.78 0.91; O 122: 3.65 -1.29 -3.15; Ga 40: -2.77 0.38 -0.75; O 103: 4.19 -0.38 -0.03; O 125: -2.69 -1.21 0.21; O 165: -2.49 1.67 0.48; Ga 30: -1.01 2.86 0.29; O 118: 3.53 1.56 -3.47; Ga 33: -1.13 -1.05 -2.83; O 152: 0.16 -1.12 -4.11; In 6: 0.50 1.40 3.10; O 128: 0.37 1.77 -4.20; O 119: -0.60 -3.32 1.03; O 96: 3.52 3.11 -0.98; O 132: 2.16 -3.55 -1.68; In 4: 3.19 -0.40 1.83; O 88: -0.54 3.01 2.03; In 11: -1.05 2.59 -2.67; Ga 32: 1.15 -3.31 1.65; Ga 34: 3.40 3.36 -2.97", "about_this_form": ["Its H is bonded as at charge +1, and metals nearby trap the two further electrons. Except in Ga-rich films with no In, such forms nearly always lie over their site's form at +1 in HSE06, even with the Fermi level at the conduction edge."], "atoms": [{"line": "O 1s of atom 96", "is": "the most changed O within 4 Å", "neighbours_(and_how_many_O_each_metal_has)": "Zn at 1.86 Å (4 O), Ga at 1.88 Å (4 O), Ga at 2.00 Å (5 O)", "from_the_defect_Å": 3.58, "in_the_perfect_film": "Ga at 1.93 Å (4 O), Zn at 1.94 Å (4 O), Ga at 1.98 Å (4 O), Ga at 2.29 Å (5 O)", "moved_from_there_Å": 0.32, "initial-state_shift_in_r²SCAN_eV": -0.53, "of_which_the_change_from_the_perfect_film_eV": -1.09, "shift_with_the_hole_eV": {"r²SCAN": -0.46, "LAK": -0.47, "HSE06": -0.5}}, {"line": "Zn 2p of atom 62", "is": "the nearest metal to an H on metal", "neighbours": "O at 2.02, 2.04, 2.14 and 2.38 Å; H at 1.65 Å; nearest metal Ga at 2.82 Å", "from_the_defect_Å": 1.65, "in_the_perfect_film": "O at 2.00, 2.07, 2.09, 2.22 and 2.27 Å; nearest metal Ga at 2.74 Å", "moved_from_there_Å": 0.19, "initial-state_shift_in_r²SCAN_eV": 0.25, "of_which_the_change_from_the_perfect_film_eV": -0.13, "shift_with_the_hole_eV": {"r²SCAN": -0.02, "LAK": -0.02, "HSE06": -0.04}}, {"line": "Ga 2p of atom 47", "is": "a metal with a share of the trapped electrons", "neighbours": "O at 1.83 and 1.90 Å; H at 1.65 Å; nearest metal In at 2.86 Å", "from_the_defect_Å": 1.37, "in_the_perfect_film": "O at 1.82, 1.84, 1.84 and 1.93 Å; nearest metal Zn at 3.05 Å", "moved_from_there_Å": 0.94, "s_electrons_gained_in_r²SCAN": 0.1, "initial-state_shift_in_r²SCAN_eV": 0.28, "of_which_the_change_from_the_perfect_film_eV": 0.33, "shift_with_the_hole_eV": {"r²SCAN": -0.39, "LAK": -0.45, "HSE06": -0.37}}, {"line": "In 3d of atom 2", "is": "a metal with a share of the trapped electrons", "neighbours": "O at 2.20, 2.27, 2.28, 2.29 and 2.41 Å; nearest metal Ga at 2.86 Å", "from_the_defect_Å": 1.78, "in_the_perfect_film": "O at 2.06, 2.17, 2.17, 2.19, 2.26 and 2.33 Å; nearest metal Zn at 2.98 Å", "moved_from_there_Å": 0.3, "s_electrons_gained_in_r²SCAN": 0.09, "initial-state_shift_in_r²SCAN_eV": 0.59, "of_which_the_change_from_the_perfect_film_eV": 0.45, "shift_with_the_hole_eV": {"r²SCAN": 0.04, "LAK": 0.07, "HSE06": 0.03}}], "other_atoms_within_4_Å": {"columns": "the atom (and its neighbours), its distance from the defect in Å, its initial-state shift in r²SCAN, and the change in that from the perfect film, in eV", "rows": ["In 20 (5 O, was 6 O) 2.17 0.34 0.36", "O 135 (InGa2) 2.58 0.06 -0.07", "O 84 (InGa2) 2.60 -0.38 0.06", "O 137 (In2Zn) 2.63 -0.28 -0.16", "O 129 (In2GaZn) 2.67 -0.03 -0.10", "O 99 (In2GaZn) 2.69 -0.38 -0.35", "O 133 (In2Ga, was In2GaZn) 2.74 0.01 -0.17", "O 122 (In4Zn) 2.88 0.09 0.02", "Ga 40 (4 O) 2.89 0.18 0.03", "O 103 (In3) 2.90 -0.45 0.02", "O 125 (In2GaZn) 2.96 0.64 0.07", "O 165 (Ga2Zn) 3.03 0.22 0.05", "Ga 30 (4 O) 3.04 -0.17 0.06", "O 118 (In2GaZn) 3.08 0.10 -0.26", "Ga 33 (4 O) 3.22 -0.04 -0.10", "O 152 (In3Ga) 3.27 0.08 -0.14", "In 6 (6 O) 3.44 -0.17 -0.01", "O 128 (In3Zn) 3.48 0.03 -0.12", "O 119 (InGaZn) 3.52 -0.27 0.05", "O 132 (In2Zn) 3.64 -0.47 -0.02", "In 4 (6 O) 3.65 -0.21 -0.08", "O 88 (InGaZn) 3.67 -0.22 0.02", "In 11 (6 O) 3.87 0.17 -0.08", "Ga 32 (4 O) 3.88 -0.28 -0.04", "Ga 34 (5 O) 3.99 -0.14 -0.46"]}, "initial-state_shifts_in_r²SCAN_of_the_cell's_95_O": {"mean_change_from_the_perfect_film_of_the_17_within_4_Å_eV": -0.13, "greatest_eV": {"here": 0.87, "at_the_same_sites_in_the_perfect_film": 0.93}, "number_over_+0.8_eV": {"here": 1, "at_the_same_sites_in_the_perfect_film": 2}}, "rough_addition_to_the_shifts_beside_the_defect_if_it_were_alone,_with_no_background_or_free_carriers,_as_a_point_charge_in_the_film's_calculated_static_permittivity_eV": -0.21, "mean_seconds_for_one_hole_on_16_vCPUs,_with_the_last_two_starting_from_r²SCAN's_orbitals": {"the start in PBEsol": 248, "r²SCAN": 436, "LAK": 501, "HSE06": 2757}, "run_times": ["r²SCAN ground state, with core levels and field gradients, in VASP, 2 runs (168 atoms): 713 to 926 s each on 16 vCPUs (AMD EPYC).", "single points with a core hole in r²SCAN, then LAK, then HSE06, in VASP, 4 runs (168 atoms): 3,589 to 4,227 s each on 16 vCPUs (AMD EPYC, Intel Xeon).", "LAK ground state, with core levels and field gradients, in VASP (168 atoms): 927 s on 16 vCPUs (AMD EPYC).", "HSE06 ground state, with core levels and field gradients, in VASP (168 atoms): 2,411 s on 16 vCPUs (Intel Xeon)."]}